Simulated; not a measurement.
{"formula": "Ba2CeUO6", "space_group": "C2/m", "property": "relaxed structure and formation energy", "method": {"name": "r²SCAN+U (U = 1 eV on Ce and 1 eV on uranium)", "program": "dft", "known_error": "On oxides and halides of Ce and uranium in our tests, it missed measured formation enthalpies by 0.04 eV per atom on average."}, "notes": ["A learned potential took the relaxation's first steps, and DFT finished it. No distortion of lower symmetry was looked for, except any that an order of spins or orbitals brings, so the crystal may be unstable against one.", "The values with spin–orbit coupling rest on a further run, with no atom moved and the spins started along c. All the others leave it out.", "The hull is built from a list of measured and predicted phases of these elements, in the same method. Most of those were relaxed by a learned potential and then loosely by DFT, which in a few left the potential's cell as it was.", "The energies of the metals with a U, and of O₂, F₂ and Cl₂, each have a shift that is fitted to measured formation enthalpies.", "A label such as O1 counts that element's sites, in the structure's order.", "The formation energy is relative to bcc Ba, Ce's fitted energy, uranium's fitted energy and O₂'s fitted energy.", "The moments on uranium are the spins alone, without the orbital moment, which opposes the spin and is usually as large or larger. The real moments on uranium, and their order, may be quite different, or they may vanish.", "Uranium has no stable isotope, so this crystal is radioactive.", "The electrons with a U may settle in several states, and this is the lowest that a search found in this cell. The moment on Ce is the spin alone, without the orbital moment, which opposes the spin and is usually larger.", "The formation energy isn't corrected for spin–orbit coupling.", "In our tests on UO₂, CeO₂ and CeF₃, the gap in r²SCAN+U was about 1 to 3 eV too narrow (against the measured gaps in Chen and Kaltsoyannis, J. Phys. Chem. C 126, 11426, 2022; Lukens et al., Chemical Science, 2023; and Itoh et al., Journal of Luminescence, 2009).", "With spin–orbit coupling a gap in r²SCAN+U is usually too narrow, so it needn't be nearer the real one than the gap without.", "r²SCAN+U can choose the wrong magnetic order, or give one to a crystal that really has none."], "caution": "Some of these results are doubtful; see the notes after them.", "structure": {"cell": {"a": 10.81, "b": 6.254, "c": 6.317, "beta": 125.32}, "sites": [["Ba", "4i", 0.2489, 0, 0.7374], ["Ce", "2a", 0, 0, 0], ["U", "2d", 0, 0.5, 0.5], ["O", "4i", 0.2639, 0, 0.1745], ["O", "8j", 0.0508, 0.2596, 0.3144]], "relaxed_in": "r²SCAN+U (U = 1 eV on Ce and 1 eV on uranium)", "before_relaxation": {"source": "a guess, made by putting other elements into another crystal's structure, and relaxing or resizing it with learned potentials", "space_group": "P-1", "cell": {"a": 6.214, "b": 6.232, "c": 6.24, "alpha": 60.52, "beta": 60.39, "gamma": 60.78}, "sites": [["Ba", "2i", 0.2405, 0.2614, 0.2519], ["Ce", "1a", 0, 0, 0], ["U", "1h", 0.5, 0.5, 0.5], ["O", "2i", 0.2058, 0.6961, 0.3161], ["O", "2i", 0.2215, 0.6785, 0.7984], ["O", "2i", 0.3505, 0.176, 0.7303]]}}, "values": {"formation_energy_eV_per_atom": -3.545, "energy_above_hull_meV_per_atom": 0, "band_gap_eV": 1.08, "gap_is_direct": false, "least_direct_gap_eV": 1.22, "density_g_per_cm3": 7.14, "volume_Å3_per_atom": 17.43, "magnetic_order": "ferrimagnetic", "kind_of_order_is_decided_in_this_method": true, "net_moment_μB_per_formula_unit": 0.0, "band_gap_with_spin_orbit_eV": 0.95, "dimensions_of_bonding": 3, "is_polar": false, "nearest_neighbours_Å": {"U–O": 2.16, "Ce–O": 2.37, "Ba–O": 2.67}, "neighbours": {"Ba": "11 O (5 at 2.67 to 2.81 and 6 at 3.19 to 3.53 Å) [1 more O at 3.65 Å]", "Ce": "6 O (4 at 2.37 and 2 at 2.39 Å) [CeO₆ octahedron, angles 86 to 94°]", "U": "6 O at 2.16 Å [UO₆ octahedron]", "O1": "1 U at 2.16 Å, 1 Ce at 2.39 Å and 3 Ba (1 at 2.67 and 2 at 3.19 Å)", "O2": "1 U at 2.16 Å, 1 Ce at 2.37 Å and 4 Ba (2 at 2.78 to 2.81 and 2 at 3.47 to 3.53 Å)"}, "shortest_distances_of_other_pairs_Å": {"Ba–U": 3.78, "Ba–Ce": 3.8}, "lowest_mixture_of_other_formulas": [{"formula": "Ba2U2O7", "space_group": "Imma", "share_of_atoms": 0.44, "formation_energy_eV_per_atom": -3.538, "structure_is_from": "the Materials Project"}, {"formula": "BaCe2O4", "space_group": "Pnma", "share_of_atoms": 0.28, "formation_energy_eV_per_atom": -3.552, "structure_is_from": "the Materials Project"}, {"formula": "Ba2CeO4", "space_group": "Pbam", "share_of_atoms": 0.14, "formation_energy_eV_per_atom": -3.311, "structure_is_by_analogy": true}, {"formula": "Ba2UO4", "space_group": "Pbam", "share_of_atoms": 0.14, "formation_energy_eV_per_atom": -3.29, "structure_is_from": "Alexandria"}], "energy_above_that_mixture_meV_per_atom": -70}, "notes_on_the_results": {"notes": ["The crystal's relaxation began in space group P-1 with 10 atoms in the primitive cell, and ended within 0.03 Å of the higher symmetry of space group C2/m.", "Through its 11 O, Ba shares faces with 4 Ba, 3 Ce and 3 U, edges with 2 Ba, 1 Ce and 1 U, and corners with 10 Ba. Through its 6 O, Ce shares faces with 6 Ba, edges with 2 Ba, and corners with 6 U. Through its 6 O, U shares faces with 6 Ba, edges with 2 Ba, and corners with 6 Ce.", "By learned potentials' estimate, a mixture with Ba₁₇U₁₁O₄₂ (from the Materials Project, space group P-1), which is not calculated here, lies about 3 meV per atom below the lowest calculated mixture of competing phases. The estimate rests on a structure that a learned potential relaxed, and DFT didn't.", "Another structure of this formula, one built by analogy with a form of Ba₂GdMoO₆, in space group P-1, is level with the crystal, and has nearly the same volume.", "Occupations of the f shells' natural orbitals, out of 1 for each spin, with U = 1 eV on Ce and 1 eV on uranium: Ce, majority 0.99, 0.04 × 3, 0.01 × 3 and minority 0.03 × 3, 0.01 × 3, 0.00; U, majority 1.00, 0.23 × 3, 0.08 × 3 and minority 0.18 × 2, 0.17, 0.08 × 3, 0.00. These 5f orbitals are found without spin–orbit coupling, which would mix them, so the real states are combinations of them.", "The band gap runs from the top of the valence bands at Γ in the spin of the positive moments to the bottom of the conduction bands at the zone-boundary point k = (0, 0, 0.5) in the other. The least direct gap within one spin lies at the zone-boundary point k = (0, 0, 0.5). Here k is in the reciprocal axes of the conventional cell."]}, "run_times": {"relaxation_and_ground_state": ["The learned potential PET-OMat, first guess at the structure, which DFT may not use (10 atoms): 10 s on 4 vCPUs (Intel Xeon).", "r²SCAN+U single point, 14 runs: from 22 s (10 atoms, 60 k-points, light settings) to 3.4 min (20 atoms, 30 k-points, spin-polarised, light settings) on 4 vCPUs (Intel Xeon), summing to 21 min.", "r²SCAN+U single point, 4 runs (spin-polarised): from 37 s (20 atoms, 32 k-points, light settings) to 48 s (10 atoms, 6×6×6 k-mesh) on 16 vCPUs, summing to 2.9 min.", "r²SCAN+U search for the lowest filling of the orbitals, 2 runs (10 atoms, 3×3×3 k-mesh, spin-polarised, light settings): 28 s to 4.9 min each on 4 vCPUs (Intel Xeon).", "r²SCAN+U relaxation, 5 runs (spin-polarised): from 76 s (10 atoms, 6×6×6 k-mesh, 2 steps) to 3.2 min (10 atoms, 5×5×5 k-mesh, 11 steps) on 16 vCPUs (AMD EPYC), summing to 12 min.", "r²SCAN+U single point with band energies, 3 runs (10 atoms, 6×6×6 k-mesh, spin-polarised): from 49 s (bands at 229 k-points) to 51 s (bands at 30 k-points) on 16 vCPUs, summing to 2.5 min.", "r²SCAN+U single point with band energies (10 atoms, 60 k-points, bands at 16 k-points, spin-polarised): 84 s on 4 vCPUs (Intel Xeon).", "r²SCAN+U+SOC single point with band energies, 2 runs (10 atoms, 60 k-points): 73 s (bands at 16 k-points) and 4.0 min (with a search for the band edges over many further k-points) on 16 vCPUs (AMD EPYC).", "Together these used 7.9 vCPU-hours."]}}